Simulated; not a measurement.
{"reaction": "GaI2 → GaI + I", "what": "Loss of I from gallium diiodide as a radical, in the gas", "about": "Each species is calculated as one uncharged molecule in vacuum, in its lowest form found, whatever its form in a real solid, liquid or vapour. Molecules are chosen to fill series, and some have never been made.", "series": ["Loss of I from MI2 as a radical, in the gas", "Loss of X from GaX2 as a radical, in the gas", "Loss of I from GaIₙ as a radical, in the gas"], "method": {"program": "The DFT code, in Gaussian basis sets, with all electrons and scalar relativity (X2C).", "structures": "Shapes, conformers and spins were searched with the learned potential OrbMol-v2. The lowest few of each spin were then relaxed in PBE0-D3(BJ), which also gave the harmonic vibrations. That used x2c-TZVPPall on C and H, and the energies' basis on other atoms.", "energies": "Single points on those structures, each with a search for lower electronic states, in x2c-TZVPPall (quadruple zeta from K on) with added diffuse functions, and with no counterpoise correction. Open shells are unrestricted, and so is a singlet where that lowers it. Each species has the spin that is lowest in ωB97M-V, which is the main method. ωB97M(2) is a double hybrid.", "CCSD(T)": "On restricted Hartree–Fock orbitals, in x2c-TZVPPall, plus MP2's change on going to x2c-QZVPPall with added diffuse functions. Hf to Hg instead have cc-pwCVTZ-PP and cc-pwCVQZ-PP, with core potentials. The valence is correlated, with any shells just under it, and the rest is frozen. It isn't extrapolated to a complete basis.", "thermal_terms": "An ideal gas at 1 bar, of rigid rotors with PBE0-D3(BJ)'s unscaled harmonic vibrations. The entropy of modes under about 100 cm⁻¹ is damped by Grimme's formula. Only one conformer counts, so entropies and free energies of floppy molecules are rough. All the methods share these terms, and the spin–orbit shift.", "charges_and_bond_orders": "Intrinsic charges and spin populations come from the DFT code's own form of intrinsic atomic orbitals, and bond orders are Wiberg–Mayer indices in similar orbitals.", "spin_orbit_coupling": "Its shift is that of self-consistent two-component PBE0, in a triple-zeta basis with spin–orbit core potentials on heavy atoms. A light degenerate radical has its first-order lowering instead, and a free F, Cl or Br atom has its hydride's shift plus that lowering (an atom's from the DFT code's built-in PBE atom)."}, "check_against_measurements": "This reaction counts as unchecked, as the check had too few cases like it. On 36 measured main-group bond enthalpies (nearly all to H, halogens or alkyls, and none of them to Ga or In), ωB97M-V is off by a mean of 10 kJ/mol (3.1%), and passes the marks that were set beforehand.", "check_of_the_search": "Of 139 random reactions that were searched again, with 2.5 times the effort and other random starts, 0 of 263 species and 2 of 32 saddles came out over 4 kJ/mol lower. The largest fall in a barrier was 41 kJ/mol (13%). The reaction enthalpies moved by a mean of 0.1 kJ/mol (0.04%). That leaves out 1 whose repeat hadn't ended.", "products_less_reactants": {"enthalpy_at_298_K_kJ_per_mol": {"ωB97M-V": 86.3, "PBE0-D3(BJ)": 112.2, "r²SCAN-D4": 120.2, "ωB97M(2)": 97.2, "CCSD(T)": 89.3}, "agreement": "The 5 values agree on its sign. They span 34 kJ/mol, or 39% of ωB97M-V's.", "its_parts_kJ_per_mol": {"ωB97M-V electronic energy": 115.3, "spin–orbit shift": -28.7, "PBE0-D3(BJ) zero-point energy": -1.7, "heating to 298 K": 1.4}, "PBE0-D3(BJ)_entropy_at_298_K_J_per_mol_K": 102, "ωB97M-V_Gibbs_energy_at_1_bar_kJ_per_mol": {"298 K": 56, "500 K": 34, "700 K": 13}, "D3(BJ)_dispersion's_part_of_PBE0's_value_kJ_per_mol": 5.6}, "the_broken_bond_in_PBE0-D3(BJ)": {"ligand": "I", "distances_Å": {"Ga–I": 2.529}, "bond_order": 1.16, "relaxed_force_constant_N_per_m": 128, "ligand's_intrinsic_charge_e": -0.11, "ligand's_Bader_charge_e": -0.38, "electronic_energy_to_part_the_unrelaxed_fragments_kJ_per_mol": 142, "their_relaxation_afterwards_kJ_per_mol": {"the rest": -1, "the ligand": 0}}, "ceilings_on_the_rate": {"method": "A rough ceiling, as no path was searched: the equilibrium constant, times the rate at which the two products would rejoin if every collision of hard spheres 5 Å across did so, and at most kT/h. A barrier to rejoining, a change of spin or the need to line up makes the real rate lower, perhaps by powers of ten. It's the forward rate alone, in the high-pressure limit, so a small molecule at a reactor's pressure can be far slower, and a surface far faster. The rates aren't checked against measurements, and an error of 10 kJ/mol changes one 8-fold at 300 °C. The methods share their entropies, whose error can be tenfold too, and isn't in the spread.", "200 °C": {"log10_of_the_rate_per_s": {"ωB97M-V": 5.5, "PBE0-D3(BJ)": 2.7, "r²SCAN-D4": 1.8, "ωB97M(2)": 4.3, "CCSD(T)": 5.2}, "spread_across_methods_in_powers_of_ten": 3.7, "in_ωB97M-V": {"set_by": "the products' parting", "ΔH_kJ_per_mol": 86, "log10_of_the_prefactor_of_exp(−ΔH/RT)_per_s": 15.1}}, "300 °C": {"log10_of_the_rate_per_s": {"ωB97M-V": 7.2, "PBE0-D3(BJ)": 4.8, "r²SCAN-D4": 4.1, "ωB97M(2)": 6.2, "CCSD(T)": 6.9}, "spread_across_methods_in_powers_of_ten": 3.1, "in_ωB97M-V": {"set_by": "the products' parting", "ΔH_kJ_per_mol": 86, "log10_of_the_prefactor_of_exp(−ΔH/RT)_per_s": 15.1}}, "400 °C": {"log10_of_the_rate_per_s": {"ωB97M-V": 8.4, "PBE0-D3(BJ)": 6.3, "r²SCAN-D4": 5.7, "ωB97M(2)": 7.5, "CCSD(T)": 8.1}, "spread_across_methods_in_powers_of_ten": 2.6, "in_ωB97M-V": {"set_by": "the products' parting", "ΔH_kJ_per_mol": 86, "log10_of_the_prefactor_of_exp(−ΔH/RT)_per_s": 15.1}}}, "species": [{"species": "GaI2", "name": "gallium diiodide", "formula": "GaI2", "spin": "doublet", "⟨S²⟩_in_ωB97M-V": 0.758, "starts_relaxed": {"by the learned potential": 8, "by DFT, until clearly higher": 3}, "in_PBE0-D3(BJ)": {"bonds_to_the_centre": [{"ligand": "I", "count": 2, "distances_Å": {"Ga–I": 2.529}, "bond_order": 1.16, "relaxed_force_constant_N_per_m": 128, "ligand's_intrinsic_charge_e": -0.11}], "angles_degrees": {"I–Ga–I": [122]}, "centre's_charge_e": {"intrinsic": 0.22, "Bader": 0.76}, "centre's_intrinsic_spin_population": 0.56, "dipole_moment_D": 1.19, "highest_filled_level_eV": -6.55, "orbital_gap_eV": 2.44, "zero_point_energy_kJ_per_mol": 2.9, "entropy_at_298_K_J_per_mol_K": 339, "strongest_harmonic_infrared_bands_[cm⁻¹,km/mol]": [[185, 6], [253, 56]], "atoms_Å": "Ga 0.000 0.000 0.000; I -2.367 -0.571 0.684; I 1.348 -1.496 -1.530"}}, {"species": "GaI", "name": "gallium monoiodide", "formula": "GaI", "spin": "singlet", "spins_tried": ["singlet", "triplet"], "starts_relaxed": {"by the learned potential": 14, "by DFT, until clearly higher": 2}, "in_PBE0-D3(BJ)": {"bonds_to_the_centre": [{"ligand": "I", "count": 1, "distances_Å": {"Ga–I": 2.59}, "bond_order": 1.25, "relaxed_force_constant_N_per_m": 119, "ligand's_intrinsic_charge_e": -0.23}], "centre's_charge_e": {"intrinsic": 0.23, "Bader": 0.55}, "dipole_moment_D": 2.66, "highest_filled_level_eV": -7.06, "orbital_gap_eV": 5.15, "zero_point_energy_kJ_per_mol": 1.3, "entropy_at_298_K_J_per_mol_K": 260, "strongest_harmonic_infrared_bands_[cm⁻¹,km/mol]": [[212, 44]], "atoms_Å": "Ga 0.000 0.000 0.000; I -2.137 0.690 1.290"}}, {"species": "I", "name": "iodine atom", "formula": "I", "smiles": "[I]", "spin": "doublet", "⟨S²⟩_in_ωB97M-V": 0.753}], "run_times": ["search over shapes, conformers and spins, with the learned potential OrbMol-v2, 2 runs (2 to 3 atoms): 12 to 13 s each on 4 vCPUs (AMD EPYC).", "PBE0-D3(BJ) relaxations and vibrations, in the DFT code, 3 runs (1 to 3 atoms): 6 to 312 s each on 4 vCPUs (AMD EPYC).", "single points in four functionals, with PBE0's charges and bond orders, in the DFT code, 3 runs (1 to 3 atoms): 7 to 70 s each on 4 vCPUs (AMD EPYC).", "PBE0 single points without and with spin–orbit coupling, in the DFT code, 3 runs (1 to 3 atoms): 4 to 25 s each on 4 vCPUs (AMD EPYC).", "CCSD(T) in a triple-zeta basis, and MP2 in a quadruple-zeta one, in the DFT code (3 atoms): 46 s on 8 vCPUs (AMD EPYC).", "CCSD(T) in a triple-zeta basis, and MP2 in a quadruple-zeta one, in the DFT code, 2 runs (1 to 2 atoms): 5 to 10 s each on 4 vCPUs (AMD EPYC).", "PBE0-D3(BJ) single points of the two unrelaxed fragments, in the DFT code (2 atoms): 8 s on 4 vCPUs (AMD EPYC)."]}